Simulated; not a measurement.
{"formula": "Y2Ga6Al", "space_group": "P-3m1", "property": "plasma frequency and Fermi velocity", "method": {"name": "r²SCAN", "program": "The DFT code and BoltzTraP2 26.3.1", "known_error": "In our tests on 28 metals, its plasma frequencies missed the measured ones by 13% in the median and were mostly too high, most of all in the magnets Fe and FeSn, at 1.7 and 2.6 times the measured."}, "notes": ["BoltzTraP2 interpolated the bands from 2852 irreducible k-points. The sums over the Fermi surface are at 300 K, without spin–orbit coupling. The plasma frequency is Drude's, unscreened. All electrons are taken to have one mean free path λ, which isn't calculated. Correlations that make electrons heavier are left out."], "structure": {"cell": {"a": 5.903, "c": 5.613}, "sites": [["Y", "2d", "1/3", "2/3", 0.1447], ["Ga", "6i", 0.1805, 0.8195, 0.6659], ["Al", "1a", 0, 0, 0]], "relaxed_in": "r²SCAN", "starting_structure": "a calculated one from the Alexandria database"}, "values": {"plasma_frequency_eV": 4.67, "rms_fermi_velocity_1e5_m_per_s": 7.51, "resistivity_times_mean_free_path_1e-16_ohm_m2": 18.4, "lowest_plasma_frequency_eV": 3.96, "highest_plasma_frequency_eV": 4.98, "resistivity_times_mean_free_path_along_best_axis_1e-16_ohm_m2": 16.2, "resistivity_times_mean_free_path_along_worst_axis_1e-16_ohm_m2": 25.3}, "ground_state": {"method": "r²SCAN", "program": "dft", "energy_above_hull_meV_per_atom": 12, "magnetic_order": "none"}, "notes_on_the_results": {"notes": ["The plasma frequency is 4.98 eV in the ab plane and 3.96 along c, with a root mean square of 4.67. On their own k-mesh, these sums have 0.28 states per eV and atom at the Fermi level.", "The resistivity times λ is 16.2 × 10⁻¹⁶ Ω m² in the ab plane and 25.3 along c, with a harmonic mean of 18.4."]}, "run_times": {"this_property": ["r²SCAN single point with band energies (9 atoms, 336 k-points, bands at 62 k-points): 17 s on 4 vCPUs (AMD EPYC).", "r²SCAN single point with band energies, 8 runs (9 atoms, 336 k-points): from 11 s (bands at 162 k-points) to 53 s (bands at 2,852 k-points) on 16 vCPUs (AMD EPYC), summing to 2.7 min.", "BoltzTraP2, band interpolation and Boltzmann transport, 5 runs (9 atoms, 4 bands): from 9 s (62 irreducible k-points) to 69 s (2,852 irreducible k-points) on 4 vCPUs (AMD EPYC), summing to 1.9 min.", "Together these used 51 vCPU-minutes."]}}